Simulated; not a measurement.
{"formula": "Ni4Ge3Te", "space_group": "Pmm2", "property": "optical response and colour of a metal", "method": {"name": "r²SCAN", "program": "dft", "known_error": "In our tests on 21 metals, its reflectance near 633 nm missed the measured one by 4 percentage points in the median, but by 19 to 28 in copper, TiN and AuAl₂, and in an earlier test by 38 in VN."}, "notes": ["The spectrum is that of independent particles, without local fields or spin–orbit coupling. The free electrons' damping isn't calculated, but taken as 0.1 eV. The transitions between bands are smeared by 0.1 eV, and their lifetimes, which would smooth peaks and dips, are left out.", "A reflectance is a flat surface's at normal incidence, and the colour is that of its mirror reflection in daylight. They and ε are means over polarisations. The film is free-standing and has that mean ε, and the sunlight is AM1.5G. The sphere is far smaller than the wavelength, and a value for a range is a mean over photon energy. The dip is the lowest clear local minimum from 390 to 750 nm, and its place is only rough.", "The lowest plasmon is taken as the first energy at which ε₁ rises through zero with an ε₂ under 2, or under 5 if that zero is sharp. The strongest peak of energy loss can lie far higher. Over 8 eV ε₁ often grazes zero, so the plasmon can be many eV wide, and another zero could have counted. Its energy hasn't been tested against measurement."], "values": {"unscreened_plasma_energy_of_free_electrons_eV": 5.27, "least_unscreened_plasma_energy_over_polarisations_eV": 4.59, "polarisation_of_plasmon_and_onset": "along a", "lowest_plasmon_eV": 18.35, "interband_onset_eV": null, "reflectance_percent": {"450 nm": 42, "550 nm": 55, "633 nm": 61, "650 nm": 61}, "permittivity_at_633_nm": {"ε1": -6.6, "ε2": 16}, "dip_in_reflectance": {"wavelength_nm": 420, "reflectance_percent": 40}, "interband_ε2": {"0.5 eV": 82, "0.75 eV": 42, "1 eV": 29, "1.25 eV": 25, "1.5 eV": 20, "2 eV": 16, "3 eV": 11, "5 eV": 8.6}, "plasmonic_quality_−ε1/ε2_at_633_nm": 0.4, "colour_CIELAB": {"L*": 79, "a*": 1, "b*": 12, "C*": 12}, "sunlight_absorbed_by_an_opaque_piece_percent": 36, "daylight_through_a_10_nm_film_percent": 32, "width_of_hyperbolic_range_eV": 0.0, "absorption_of_a_small_sphere_in_water_um2_per_um3": {"400 to 700 nm": 18, "700 to 1350 nm": 5.2}, "mean_interband_ε2_from_800_to_2500_nm": 35}, "structure": {"cell": {"a": 3.712, "b": 4.965, "c": 6.409}, "sites": [["Ni", "2g", 0, 0.2419, 0], ["Ni", "2h", 0.5, 0.2493, 0.4805], ["Ge", "1a", 0, 0, 0.6457], ["Ge", "1b", 0, 0.5, 0.3238], ["Ge", "1c", 0.5, 0, 0.1627], ["Te", "1d", 0.5, 0.5, 0.8246]], "relaxed_in": "r²SCAN", "starting_structure": "a calculated one from the Open Quantum Materials Database"}, "ground_state": {"method": "r²SCAN", "program": "dft", "energy_above_hull_meV_per_atom": 66, "magnetic_order": "none"}, "notes_on_the_results": {"notes": ["The free electrons' plasma energy is 5.27 eV (6.1 along a, 4.6 along b and 5.0 along c). The plasmon is given for light polarised along a, where the crystal conducts best. That polarisation's ε₁ first rises through zero at 2.83 eV, but with an ε₂ of 11 that is too damped to count as a plasmon. The lowest zero that is sharp, or has little loss, is the plasmon at 18.35 eV.", "Up to 8 eV, the mean ε₂ of the transitions between bands has a local peak of 16 at 3.6 eV. For light polarised along a, the ε₂ of the transitions between bands is already over 1 at 0.3 eV, the lowest energy that is looked at, so no onset is given. A clear window, in which it stays under 1 just above the plasmon, is looked for only where the plasmon lies under 5 eV.", "At 633 nm, by axis, ε is −8.4 + 15i along a, 0.24 + 18i along b and −12 + 17i along c. Depending on the polarisation, it reflects 63% along a, 52% along b and 67% along c, a contrast of 16 points by the unrounded values.", "Between 0.5 and 5 eV, a small sphere of it in water absorbs with its most prominent peak at 2.72 eV, where its cross-section for each volume is 24 μm² per μm³ and ε is −1.4 + 10i for the polarisation that absorbs most. By 5 eV that cross-section has risen further, to 64. The sphere's plasmon needs ε₁ near −3.5 and a small ε₂.", "From 3.50 eV to 4.24 eV, ε₁ is negative for one polarisation and positive for another, and that is the widest of several such stretches. But to count as hyperbolic it has to be larger in size than ε₂ in both, and no such range is 0.05 eV wide. Within that stretch it comes nearest at 3.74 eV, where ε is −2.7 + 15i along a, 2.8 + 16i along b and −2.0 + 16i along c.", "The remaining notes are on the crystal's structure and ground state.", "The crystal's relaxation began in space group Pm with 8 atoms in the primitive cell, and ended within 0.03 Å of the higher symmetry of space group Pmm2."]}, "run_times": {"this_property": ["r²SCAN single point with independent-particle optics (8 atoms, 480 k-points, 240-point k-mesh for the optics, 125 bands, k·p interpolation between the k-points): 2.0 min on 4 vCPUs (AMD EPYC)."]}}